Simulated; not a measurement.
{"series": "Pb on Ge in SiGe", "what_changes": "the dopant's concentration, and with it the shape of its ordered array", "about": "These values are gathered from the members' own records, and the series may have further members that aren't given here. A pair of members is compared in the methods that have both. The methods disagree on it if two put it in opposite orders, each by more than any stated margin, and it's otherwise too close to tell if one is within that margin. Signs are counted likewise. A percentage is null where the mean size is within the margin. Agreement between methods doesn't show that they're right.", "quantities": [{"quantity": "free electrons for each dopant, with holes negative", "methods_and_checks": ["Plane-wave PAW calculations in VASP 6.6.1 (our patched build) of ordered supercells with the undoped lattice, on r²SCAN's structures (with rVV10 in a layered host), with no spin–orbit coupling. Our own script unfolds their bands onto the host's."], "members": [{"member": "1.56% of the Ge sites (3.7×10²⁰ cm⁻³)", "HSE06": 0.0, "r²SCAN": 0.0, "TASK": 0.0, "LAK": 0.0}, {"member": "3.12% of the Ge sites (7.3×10²⁰ cm⁻³)", "HSE06": 0.0, "r²SCAN": 0.0, "TASK": 0.0, "LAK": 0.0}, {"member": "6.25% of the Ge sites (1.5×10²¹ cm⁻³)", "note": "In HSE06, r²SCAN, TASK and LAK other states lie between the host's edges, so the cell's own gap is narrower.", "HSE06": 0.0, "r²SCAN": 0.0, "TASK": 0.0, "LAK": 0.0}], "agreement": {"margin": 0.15, "all methods": {"on_each_member's_sign": {"agree": 0, "disagree": 0, "too_close_to_tell": 3}, "on_each_pair's_order": {"agree": 0, "disagree": 0, "too_close_to_tell": 3}}, "r²SCAN against HSE06": {"on_each_member's_sign": {"agree": 0, "disagree": 0, "too_close_to_tell": 3}, "on_each_pair's_order": {"agree": 0, "disagree": 0, "too_close_to_tell": 3}, "mean_difference": 0.0, "mean_absolute_difference_as_percent_of_the_mean_size": null, "mean_absolute_difference_in_changes_between_members_as_percent_of_their_mean_size": null}, "TASK against HSE06": {"on_each_member's_sign": {"agree": 0, "disagree": 0, "too_close_to_tell": 3}, "on_each_pair's_order": {"agree": 0, "disagree": 0, "too_close_to_tell": 3}, "mean_difference": 0.0, "mean_absolute_difference_as_percent_of_the_mean_size": null, "mean_absolute_difference_in_changes_between_members_as_percent_of_their_mean_size": null}, "LAK against HSE06": {"on_each_member's_sign": {"agree": 0, "disagree": 0, "too_close_to_tell": 3}, "on_each_pair's_order": {"agree": 0, "disagree": 0, "too_close_to_tell": 3}, "mean_difference": 0.0, "mean_absolute_difference_as_percent_of_the_mean_size": null, "mean_absolute_difference_in_changes_between_members_as_percent_of_their_mean_size": null}}}, {"quantity": "the gap between the cell's own filled and empty bands, at the undoped lattice, in eV", "methods_and_checks": ["Plane-wave PAW calculations in VASP 6.6.1 (our patched build) of ordered supercells with the undoped lattice, on r²SCAN's structures (with rVV10 in a layered host), with no spin–orbit coupling. Our own script unfolds their bands onto the host's. It's over the k-points that were run, and counts the dopant's own bands. It's negative where they overlap, and isn't given where the carriers are clearly free or a band is partly filled."], "members": [{"member": "1.56% of the Ge sites (3.7×10²⁰ cm⁻³)", "HSE06": 1.064, "r²SCAN": 0.746, "TASK": 1.073, "LAK": 1.079}, {"member": "3.12% of the Ge sites (7.3×10²⁰ cm⁻³)", "HSE06": 1.035, "r²SCAN": 0.715, "TASK": 1.011, "LAK": 1.056}, {"member": "6.25% of the Ge sites (1.5×10²¹ cm⁻³)", "note": "In HSE06, r²SCAN, TASK and LAK other states lie between the host's edges, so the cell's own gap is narrower.", "HSE06": 0.913, "r²SCAN": 0.598, "TASK": 0.872, "LAK": 0.931}], "agreement": {"margin": 0.01, "all methods": {"on_each_member's_sign": {"agree": 3, "disagree": 0}, "on_each_pair's_order": {"agree": 3, "disagree": 0}}, "r²SCAN against HSE06": {"on_each_member's_sign": {"agree": 3, "disagree": 0}, "on_each_pair's_order": {"agree": 3, "disagree": 0}, "mean_difference": -0.318, "mean_absolute_difference_as_percent_of_the_mean_size": 31.6, "mean_absolute_difference_in_changes_between_members_as_percent_of_their_mean_size": 3.3}, "TASK against HSE06": {"on_each_member's_sign": {"agree": 3, "disagree": 0}, "on_each_pair's_order": {"agree": 3, "disagree": 0}, "mean_difference": -0.0187, "mean_absolute_difference_as_percent_of_the_mean_size": 2.5, "mean_absolute_difference_in_changes_between_members_as_percent_of_their_mean_size": 33.1}, "LAK against HSE06": {"on_each_member's_sign": {"agree": 3, "disagree": 0}, "on_each_pair's_order": {"agree": 3, "disagree": 0}, "mean_difference": 0.018, "mean_absolute_difference_as_percent_of_the_mean_size": 1.8, "mean_absolute_difference_in_changes_between_members_as_percent_of_their_mean_size": 4.0}}}, {"quantity": "the change in the gap between the host's band edges, at the undoped lattice, in eV", "methods_and_checks": ["Plane-wave PAW calculations in VASP 6.6.1 (our patched build) of ordered supercells with the undoped lattice, on r²SCAN's structures (with rVV10 in a layered host), with no spin–orbit coupling. Our own script unfolds their bands onto the host's. None of these functionals has the carriers' dynamical screening, which narrows a real doped crystal's gap, and only the hybrid has part of their exchange. The gap's narrowing by carriers missed our check: for Si in β-Ga₂O₃ and Zn in GaAs, HSE06 gave only about 12% of that inferred from measurements, and the meta-GGAs about 5%. For 11 isovalent dopants in tetrahedral hosts and In₂O₃, HSE06's change of gap, with the lattice free, always had the measured sign, and a median error of 0.02 eV, or 18% (15 to 34% in the meta-GGAs). It missed our check on the differences between one host's dopants. The array's shape matters. For 147 dopants in two shapes of cell, scaled to one concentration, r²SCAN's change of gap differed by a median of 0.012 eV (28% of it), and for one in ten by over 0.04 eV, or more than its own size. The edges are the host's own, at Γ and at 0.83 of the way from Γ to X, and each is the mean of any states that the dopant splits, at one k-point of the cell. Its own states, a split-off one or another valley may lie further into the gap."], "members": [{"member": "1.56% of the Ge sites (3.7×10²⁰ cm⁻³)", "HSE06": -0.028, "r²SCAN": -0.027, "TASK": -0.032, "LAK": -0.031}, {"member": "3.12% of the Ge sites (7.3×10²⁰ cm⁻³)", "HSE06": -0.05, "r²SCAN": -0.048, "TASK": -0.056, "LAK": -0.054}, {"member": "6.25% of the Ge sites (1.5×10²¹ cm⁻³)", "note": "In HSE06, r²SCAN, TASK and LAK other states lie between the host's edges, so the cell's own gap is narrower.", "HSE06": -0.094, "r²SCAN": -0.09, "TASK": -0.109, "LAK": -0.102}], "agreement": {"margin": 0.01, "all methods": {"on_each_member's_sign": {"agree": 3, "disagree": 0}, "on_each_pair's_order": {"agree": 3, "disagree": 0}}, "r²SCAN against HSE06": {"on_each_member's_sign": {"agree": 3, "disagree": 0}, "on_each_pair's_order": {"agree": 3, "disagree": 0}, "mean_difference": 0.00233, "mean_absolute_difference_as_percent_of_the_mean_size": 4.1, "mean_absolute_difference_in_changes_between_members_as_percent_of_their_mean_size": 4.5}, "TASK against HSE06": {"on_each_member's_sign": {"agree": 3, "disagree": 0}, "on_each_pair's_order": {"agree": 3, "disagree": 0}, "mean_difference": -0.00833, "mean_absolute_difference_as_percent_of_the_mean_size": 14.5, "mean_absolute_difference_in_changes_between_members_as_percent_of_their_mean_size": 16.7}, "LAK against HSE06": {"on_each_member's_sign": {"agree": 3, "disagree": 0}, "on_each_pair's_order": {"agree": 3, "disagree": 0}, "mean_difference": -0.005, "mean_absolute_difference_as_percent_of_the_mean_size": 8.7, "mean_absolute_difference_in_changes_between_members_as_percent_of_their_mean_size": 7.6}}}, {"quantity": "the change in the gap once the lattice is free, in eV", "methods_and_checks": ["Plane-wave PAW calculations in VASP 6.6.1 (our patched build) of ordered supercells with the undoped lattice, on r²SCAN's structures (with rVV10 in a layered host), with no spin–orbit coupling. Our own script unfolds their bands onto the host's. None of these functionals has the carriers' dynamical screening, which narrows a real doped crystal's gap, and only the hybrid has part of their exchange. The gap's narrowing by carriers missed our check: for Si in β-Ga₂O₃ and Zn in GaAs, HSE06 gave only about 12% of that inferred from measurements, and the meta-GGAs about 5%. For 11 isovalent dopants in tetrahedral hosts and In₂O₃, HSE06's change of gap, with the lattice free, always had the measured sign, and a median error of 0.02 eV, or 18% (15 to 34% in the meta-GGAs). It missed our check on the differences between one host's dopants. The array's shape matters. For 147 dopants in two shapes of cell, scaled to one concentration, r²SCAN's change of gap differed by a median of 0.012 eV (28% of it), and for one in ten by over 0.04 eV, or more than its own size. The edges are the host's own, at Γ and at 0.83 of the way from Γ to X, and each is the mean of any states that the dopant splits, at one k-point of the cell. Its own states, a split-off one or another valley may lie further into the gap. To that is added the undoped host's change of gap, in r²SCAN, under the strain that would free the doped cell."], "members": [{"member": "1.56% of the Ge sites (3.7×10²⁰ cm⁻³)", "HSE06": -0.021, "r²SCAN": -0.02, "TASK": -0.024, "LAK": -0.023}, {"member": "3.12% of the Ge sites (7.3×10²⁰ cm⁻³)", "HSE06": -0.034, "r²SCAN": -0.032, "TASK": -0.041, "LAK": -0.039}, {"member": "6.25% of the Ge sites (1.5×10²¹ cm⁻³)", "note": "In HSE06, r²SCAN, TASK and LAK other states lie between the host's edges, so the cell's own gap is narrower.", "HSE06": -0.063, "r²SCAN": -0.059, "TASK": -0.078, "LAK": -0.071}], "agreement": {"margin": 0.01, "all methods": {"on_each_member's_sign": {"agree": 3, "disagree": 0}, "on_each_pair's_order": {"agree": 3, "disagree": 0}}, "r²SCAN against HSE06": {"on_each_member's_sign": {"agree": 3, "disagree": 0}, "on_each_pair's_order": {"agree": 3, "disagree": 0}, "mean_difference": 0.00233, "mean_absolute_difference_as_percent_of_the_mean_size": 5.9, "mean_absolute_difference_in_changes_between_members_as_percent_of_their_mean_size": 7.1}, "TASK against HSE06": {"on_each_member's_sign": {"agree": 3, "disagree": 0}, "on_each_pair's_order": {"agree": 3, "disagree": 0}, "mean_difference": -0.00833, "mean_absolute_difference_as_percent_of_the_mean_size": 21.2, "mean_absolute_difference_in_changes_between_members_as_percent_of_their_mean_size": 28.6}, "LAK against HSE06": {"on_each_member's_sign": {"agree": 3, "disagree": 0}, "on_each_pair's_order": {"agree": 3, "disagree": 0}, "mean_difference": -0.005, "mean_absolute_difference_as_percent_of_the_mean_size": 12.7, "mean_absolute_difference_in_changes_between_members_as_percent_of_their_mean_size": 14.3}}}, {"quantity": "the lattice's mean linear strain over the dopants' density, in Å³", "methods_and_checks": ["r²SCAN in VASP 6.6.1 (our patched build): the stress of an ordered supercell, relaxed at the undoped lattice, over the host's stiffness. Against measured lattices, for 17 dopants in Si, Ge, diamond, GaAs, GaSb and two oxides, the median error in the strain over the dopants' density was 0.25 Å³, or 9%, with every sign right, which passed our check. In those oxides, Nb's in SrTiO₃ was 1% too large, and Sn's in In₂O₃ 37% too small. It has no layered host."], "members": [{"member": "1.56% of the Ge sites (3.7×10²⁰ cm⁻³)", "r²SCAN": 4.6}, {"member": "3.12% of the Ge sites (7.3×10²⁰ cm⁻³)", "r²SCAN": 4.61}, {"member": "6.25% of the Ge sites (1.5×10²¹ cm⁻³)", "note": "In HSE06, r²SCAN, TASK and LAK other states lie between the host's edges, so the cell's own gap is narrower.", "r²SCAN": 4.6}]}]}